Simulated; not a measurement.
{"formula": "Cs4La3YO8", "space_group": "R-3m", "property": "spin–orbit splittings at the band edges", "method": {"name": "r²SCAN with spin–orbit coupling", "program": "dft", "known_error": "In our tests on 11 semiconductors with no atom heavier than tellurium, r²SCAN's split-off energies were typically 5% under the measured ones (in Carrier and Wei, arXiv:cond-mat/0403409), while its gaps are usually too narrow, and its spin splittings have had only one test against measurement (Sakano et al., arXiv:1205.3005)."}, "notes": ["The bands, and so the gap, were made self-consistent with spin–orbit coupling, with no atom moved.", "The crystal has an inversion, which with time reversal keeps every level twofold, so no band's spins are split.", "The remaining notes are on the crystal's structure and ground state.", "The gap in r²SCAN is typically 20 to 30% too narrow, by our tests."], "structure": {"cell": {"a": 7.419, "c": 20.657}, "sites": [["Cs", "3a", 0, 0, 0], ["Cs", "9e", 0.5, 0, 0], ["La", "9d", 0.5, 0, 0.5], ["Y", "3b", 0, 0, 0.5], ["O", "6c", 0, 0, 0.2235], ["O", "18h", 0.16, 0.84, 0.5562]], "relaxed_in": "r²SCAN", "starting_structure": "a calculated one from the Alexandria database"}, "values": {"r²SCAN_gap_without_the_coupling_eV": 2.9, "r²SCAN_gap_with_the_coupling_eV": 2.8, "valence_top_at": "Γ", "conduction_bottom_at": "Γ", "valence_spin_splitting_meV": 0, "valence_spin_splitting_coefficient_α_eV_Å": 0, "conduction_spin_splitting_meV": 0, "conduction_spin_splitting_coefficient_α_eV_Å": 0}, "ground_state": {"method": "r²SCAN", "program": "dft", "energy_above_hull_meV_per_atom": 14, "magnetic_order": "none"}, "notes_on_the_results": {"notes": ["Without the coupling, the conduction edge at Γ has three levels within 196 meV. With it, the second pair of levels there lies under 1 meV higher than the first, and the third 197 meV higher. The closest fit to one threefold level has a split-off energy of 1.5 meV. That doesn't count as a value, since they may be unrelated f levels of La.", "Without the coupling, the valence edge isn't a threefold level that lies clear of the other bands, so it gets no split-off energy."]}, "run_times": {"this_property": ["r²SCAN+SOC single point with band energies (16 atoms, 3×3×3 k-mesh, with a search for the band edges over many further k-points): 13 s on 16 vCPUs (Intel Xeon)."]}}